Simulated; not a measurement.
{"formula": "K2ZrSnTe4", "space_group": "P2/m", "property": "Mössbauer parameters", "of": {"nucleus": "119Sn"}, "method": {"name": "r²SCAN+rVV10", "program": "dft", "known_error": "In our tests its isomer shifts missed 27 measured ones by 0.12 mm/s on average, and its splittings were typically a quarter off, and too large for tin(II)."}, "notes": ["The parameters are for atoms at rest. Velocities are for the γ ray of 23.87 keV. The splitting has the sign of eQVzz, for the excited level's tabulated quadrupole moment Q of −132 mb (Stone, IAEA, INDC(NDS)-0833, 2021).", "The isomer shift is against CaSnO₃ or SnO₂, from the density at the nucleus by a straight line that is fitted to the measured shifts of 27 sites. How well it ranks similar crystals hasn't been tested.", "Spin–orbit coupling is left out, which can move the gradients at and beside Sn and Te. In our tests it moved some heavy elements' by next to nothing, and Bi's in Bi₂Se₃ by over half."], "caution": "The crystal's structure or ground state is in some doubt; see the notes after the results.", "values": {"sites": {"Sn": {"isomer_shift_mm_per_s": 3.48, "quadrupole_splitting_mm_per_s": -0.16, "Vzz_1e21_V_per_m2": 1.94, "asymmetry": 0.19, "Vzz_axis": "at 15° to its shortest bond (to Te)"}}}, "structure": {"cell": {"a": 7.79, "b": 4.358, "c": 8.331, "beta": 106.6}, "sites": [["K", "1a", 0, 0, 0], ["K", "1e", 0.5, 0.5, 0], ["Zr", "1f", 0, 0.5, 0.5], ["Sn", "1g", 0.5, 0, 0.5], ["Te", "2m", 0.2198, 0, 0.7009], ["Te", "2n", 0.2444, 0.5, 0.2938]], "relaxed_in": "r²SCAN+rVV10", "starting_structure": "a calculated one from the Alexandria database"}, "ground_state": {"method": "r²SCAN+rVV10", "program": "dft", "energy_above_hull_meV_per_atom": 0, "magnetic_order": "none"}, "notes_on_the_results": {"notes": ["By Löwdin's projections, Sn's valence shell holds 1.86 s and 1.93 p electrons, of which the p orbital along the axis of Vzz holds 0.62 electrons, and the two across it 0.65 each on average. These counts move charge from anions to cations, so they compare only between sites with like neighbours, and to about 0.03 electron. In our tests an imbalance of under 0.2 electron followed the gradient poorly. In a few test crystals an s electron was worth about +3.6 mm/s of shift, and a p electron −0.4.", "The remaining notes are on the crystal's structure and ground state.", "The ground state's bands, in r²SCAN+rVV10, touch or overlap only slightly, and that functional can close a real gap."]}, "run_times": {"this_property": ["r²SCAN+rVV10 single point with electric field gradients, 2 runs (8 atoms): 28 s (704 k-points) and 37 s (1,540 k-points) on 16 vCPUs (Intel Xeon).", "r²SCAN+rVV10 single point (8 atoms, 320 k-points): 9 s on 16 vCPUs (AMD EPYC).", "Together these used 20 vCPU-minutes."]}}